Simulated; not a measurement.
{"formula": "Mo5Ge3", "space_group": "P6_3/mcm", "property": "relaxed structure and ground state", "method": {"name": "B3LYP", "program": "dft", "in_general": "The crystal is relaxed with density functional theory in a plane-wave PAW code, using B3LYP, a hybrid functional that was fitted to molecules, with a fifth of exact exchange, with spin. DFT starts from a learned potential's guess (PET-MAD or PET-OMat) where that lies near the starting structure, and from the starting structure too where the guess goes far. A few collinear magnetic orders are tried wherever a moment survives, and the relaxation keeps the starting symmetry unless such an order lowers it. All this is at 0 K, for perfectly ordered crystals, without zero-point energy, spin–orbit coupling, a Hubbard U or long-range dispersion forces. Here r²SCAN relaxes each crystal first and searches its magnetic orders. B3LYP then relaxes it again on a coarser k-mesh, and its energy is corrected to the usual mesh by the change that r²SCAN shows between the two. In HSE06, where we tested it, that leaves an error of about 2 meV per atom in an insulator, and up to 20 in a metal. Where both functionals give a crystal no moments and a gap of over 0.15 eV, and r²SCAN shows that the coarser mesh displaces its structure, that is corrected in the same way.", "caveats": ["In a magnetic alloy or element, B3LYP has several states of the d orbitals, and one of lower symmetry may lie below this one. In our tests in HSE06 one did in four of eight such metals, by 0.04 to 0.21 eV per atom."]}, "notes": ["In a magnetic alloy or element, B3LYP has several states of the d orbitals, and one of lower symmetry may lie below this one. In our tests in HSE06 one did in four of eight such metals, by 0.04 to 0.21 eV per atom.", "B3LYP began from r²SCAN's result, and ran on a coarser k-mesh. Its energy is corrected to the usual mesh by the change that r²SCAN shows between the two, which in a metal leaves it uncertain by 5 to 20 meV per atom."], "caution": "Some of these results are doubtful; see the notes after them.", "values": {"volume_Å3_per_atom": 15.67, "density_g_per_cm3": 9.24, "formation_energy_eV_per_atom": 0.142, "band_gap_eV": 0.0, "magnetic_order": "antiferromagnetic", "net_spin_moment_μB_per_formula_unit": 0.0, "largest_atomic_spin_moment_μB": 0.5}, "structure": {"cell": {"a": 7.505, "c": 5.141}, "sites": [["Mo", "4d", "1/3", "2/3", 0], ["Mo", "6g", 0.2256, 0, 0.25], ["Ge", "6g", 0.6063, 0, 0.25]], "relaxed_in": "B3LYP", "starting_structure": "a calculated one from the Materials Project", "before_relaxation": {"space_group": "P6_3/mcm", "cell": {"a": 7.478, "c": 5.129}, "sites": [["Mo", "4d", "1/3", "2/3", 0], ["Mo", "6g", 0.2328, 0, 0.25], ["Ge", "6g", 0.6074, 0, 0.25]]}}, "notes_on_the_results": {"notes": ["Relaxed Mo₅Ge₃: space group P6_3/mcm, 16 atoms in the primitive cell, 15.67 Å³ per atom, 9.24 g/cm³", "Neighbours: Mo1 has 8 Mo (2 at 2.57 and 6 at 3.25 Å) and 6 Ge at 2.64 Å. Mo2 has 5 Ge (2 at 2.57 and 3 at 2.86 Å) and 10 Mo (2 at 2.93, 4 at 3.08 and 4 at 3.25 Å). Ge has 9 Mo (2 at 2.57, 4 at 2.64 and 3 at 2.86 Å) and 2 Ge at 3.03 Å.", "Formation energy: 0.142 eV per atom, from bcc Mo (space group Im-3m) and Ge (space group Fd-3m).", "Magnetism: antiferromagnetic, with no net moment. Spins are parallel out to 4.25 Å, and opposed in 2/3 of the Mo2–Mo2 pairs at 4.85 Å and in none at 5.14 Å. The spins form (100) layers 1.5 to 3.6 Å apart, three up and three down. The moments within atomic spheres, whose radii are about 0.4 of each atom's shortest bond and so grow with it, are Mo2 −0.50 to 0.46 μB. r²SCAN puts a state with other moments lower, but this is the lowest that B3LYP reached. In r²SCAN itself, the best order with opposed spins lies 0.2 meV per magnetic atom below parallel spins.", "This order shifts atoms by up to 0.02 Å, which is averaged out in the structure above.", "r²SCAN had relaxed the crystal to 15.22 Å³ per atom.", "Band gap (B3LYP): none, so it is a metal."]}, "run_times": {"this_calculation": ["The learned potential PET-MAD, first guess at the structure, which DFT may not use (16 atoms): 16 s on 4 vCPUs (Intel Xeon).", "r²SCAN single point, 11 runs: from 8 s (16 atoms, 175 k-points, light settings) to 1.8 min (16 atoms, 175 k-points, spin-polarised, light settings) on 4 vCPUs, summing to 5.2 min.", "r²SCAN single point, 13 runs (spin-polarised): from 11 s (16 atoms, 175 k-points, light settings) to 83 s (32 atoms, 240 k-points) on 16 vCPUs, summing to 7.9 min.", "r²SCAN relaxation, 2 runs (16 atoms, spin-polarised, 4 steps): 19 s (200 k-points) and 33 s (480 k-points) on 16 vCPUs (Intel Xeon).", "B3LYP single point, 3 runs (spin-polarised): from 3.2 min (16 atoms, 80 k-points) to 24 min (32 atoms, 18 k-points) on 32 vCPUs, summing to 30 min.", "B3LYP single point (16 atoms, 80 k-points): 1.7 min on 16 vCPUs (Intel Xeon).", "B3LYP relaxation (32 atoms, 18 k-points, spin-polarised, 7 steps): 2.6 h on 32 vCPUs (Intel Xeon).", "B3LYP relaxation (16 atoms, 80 k-points, 6 steps): 16 min on 16 vCPUs (Intel Xeon).", "Together these used 106 vCPU-hours."]}}